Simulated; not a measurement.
{"title": "On fluorinated β-Ga₂O₃(010), with 11.6 F per nm², one Ga atom takes 1 hfac in exchange for the surface's halide", "sort": "ligand exchange", "process": "A model of a step in thermal atomic layer etching. Materials and reagents are varied systematically, so this pair needn't be a known or workable etch.", "surface": "fluorinated β-Ga₂O₃(010), with 11.6 F per nm². The reacting atom is one of the top Ga atoms, chosen for its bonds to F. It starts with 3 F and 2 O as neighbours, of which no F is terminal.", "notation": "Each energy is that of its equation's right side less the left, so it's negative where energy is released. What isn't in square brackets is a gas. hfac is hexafluoroacetylacetonate.", "series": [{"series": "On fluorides and fluorinated surfaces, a metal atom takes 1 hfac in exchange for the surface's halide", "what_changes": "the surface", "here": "fluorinated β-Ga₂O₃(010), with 11.6 F per nm²"}, {"series": "On fluorinated β-Ga₂O₃(010), with 11.6 F per nm², one Ga atom takes 1 of an anionic ligand in exchange for the surface's halide", "what_changes": "the ligand", "here": "hfac"}, {"series": "On fluorinated β-Ga₂O₃(010), with 11.6 F per nm², one Ga atom takes one hfac after another", "what_changes": "their number", "here": 1}], "method": {"slab": "The slab was cut from the bulk crystal, with 6 planes, of which the lowest 2 are held. Some of the top layer's O were each exchanged for two F, at places that were sought with the learned potential PET-MAD and ranked in r²SCAN+rVV10. Its back has the same ending, which is held too. For this record DFT relaxed all but the 48 held atoms of the slab's 136 (Ga₄₈O₅₆F₃₂), in a periodic cell of 11.59 by 12.21 Å at 104° (1.37 nm²) that is 30 Å high.", "dft": "Plane-wave PAW DFT in our DFT code, with a cutoff of 570 eV (around which the plane waves fade out), the Γ point alone, Gaussian smearing of 0.02 eV and a dipole correction. Each gas is one molecule in a box, at the same cutoff. Structures were converged on r²SCAN+rVV10's own forces, to 0.03 eV/Å unless a doubt says otherwise, by our optimiser, in which a learned potential only chooses the next point. Each energy is then a single point with a search for lower electronic states, magnetic ones included. The values in HSE06-D3(BJ), rev-vdW-DF2, RPBE and ωB97M-V are such single points on r²SCAN+rVV10's structures, and not those methods' own minima or saddles. RPBE has no dispersion term, so can put a state that dispersion binds, as it does a large adsorbed molecule, far too high.", "search": "Each changed surface was searched with the potential PET-MAD-S 1.6, learned from r²SCAN without spin, with D3(BJ) added, in 144 to 624 relaxations from random starts, short hot dynamics, ligands placed anew and hops of anions. Only forms in which every ligand is whole and bonded to the reacting atom, and no other metal atom has moved by over 1.6 Å, were counted. Those counts include a deeper search, from new starts and with more moves of anions, for the surface without its Ga atom and 3 F. The vacancy was also searched without the limit on moves. Molecules' shapes and spins were searched with the learned potential OrbMol-v2. DFT relaxed the lowest one or few of each, and its own lowest is given. A lower form may exist."}, "known_errors": ["This sort missed our check against the temperatures at which chlorosilanes and TiCl₄ begin to etch fluoride powders, which tests only an order. Over 17 cases, the energy of an atom's whole removal from one flat face in r²SCAN+rVV10 put 28 of 38 like pairs (74%) in the measured order, where the mark was 75% and chance gives 50%. Those cases rest on seven slabs, and no other ligand or sort of surface was tested.", "A search with twice the effort and another seed led DFT to a form of one of the changed surfaces over 0.1 eV lower in 11 of 46 repeated cases (by up to 1.33 eV). Those repeats were made without any deeper search. On halides, slabs with 1.5 to 2.1 times the atoms changed 12 cases' energies by 0.076 eV on average (2.1% of their mean size), and by at most 0.22. VASP, on the same structures and where it found the same total moments, changed 26 cases' energies by 0.035 eV on average (1.3% of their mean size), and by at most 0.18. A finer k-mesh changed 24 cases' energies by 0.007 eV on average (0.2% of their mean size), and by at most 0.08.", "With two or more ligands on the atom, one search alone can miss a far lower form. ", "Molecules and crystals passed our check of the changes between like cases, against measured or tabulated enthalpies, which include the vibrations that these energies lack. r²SCAN+rVV10's mean errors, with their shares of the enthalpies' mean size, were 0.17 eV (5%) for 19 sublimations of halides, 0.10 eV (9%) for 13 gaseous dimers and adducts, 0.31 eV (33%) for 9 gas reactions that each exchange two to four F for Cl (half of it from InF₃ alone) and 0.33 eV (35%) for 4 reactions that form gaseous acetylacetonates. In the first two groups its values mostly lie above the enthalpies. On r²SCAN+rVV10's structures the four shares were 4, 8, 50 and 52% in HSE06-D3(BJ); 11, 10, 39 and 46% in rev-vdW-DF2; 43, 42, 41 and 53% in RPBE; 4, 5, 35 and 24% in ωB97M-V.", "Energies are electronic ones, extrapolated to no smearing, with no zero-point, thermal or entropy terms and no spin–orbit coupling. They hold for this slab and coverage, and the slab's size wasn't varied for this case.", "These are differences between minima. No barrier was calculated, nor any decomposition of the ligands, and each gas is the one written molecule, though some would condense or form larger ones."], "values": [{"quantity": "energy to take up the last ligand from its acid", "definition": "[the starting surface] + Hhfac → [the surface with 1 hfac on its Ga atom and 1 F fewer] + HF", "eV": {"r²SCAN+rVV10": -0.73, "HSE06-D3(BJ)": -0.59, "rev-vdW-DF2": -0.43, "RPBE": 0.51, "ωB97M-V": -0.74}, "agreement": "The 4 methods with dispersion agree on the sign, and span 0.31 eV, or 42% of r²SCAN+rVV10's value. RPBE, without dispersion, has the opposite sign to r²SCAN+rVV10."}, {"quantity": "energy for the atom to leave with its ligands", "definition": "[the surface with 1 hfac on its Ga atom and 1 F fewer] → [the surface without its Ga atom and 3 F] + GaF₂(hfac)", "eV": {"r²SCAN+rVV10": 4.85, "HSE06-D3(BJ)": 4.12, "rev-vdW-DF2": 3.73, "RPBE": 1.2, "ωB97M-V": 4.8}, "agreement": "The 4 methods with dispersion agree on the sign, and span 1.12 eV, or 23% of r²SCAN+rVV10's value. RPBE, without dispersion, has the same sign as r²SCAN+rVV10."}, {"quantity": "energy for the atom to leave as its plain halide", "definition": "[the starting surface] → [the surface without its Ga atom and 3 F] + GaF₃", "eV": {"r²SCAN+rVV10": 4.97, "HSE06-D3(BJ)": 4.35, "rev-vdW-DF2": 3.98, "RPBE": 2.21, "ωB97M-V": 4.9}, "agreement": "The 4 methods with dispersion agree on the sign, and span 0.99 eV, or 20% of r²SCAN+rVV10's value. RPBE, without dispersion, has the same sign as r²SCAN+rVV10."}, {"quantity": "energy of the whole removal from this site", "definition": "[the starting surface] + Hhfac → [the surface without its Ga atom and 3 F] + GaF₂(hfac) + HF", "eV": {"r²SCAN+rVV10": 4.12, "HSE06-D3(BJ)": 3.53, "rev-vdW-DF2": 3.3, "RPBE": 1.71, "ωB97M-V": 4.07}, "agreement": "The 4 methods with dispersion agree on the sign, and span 0.82 eV, or 20% of r²SCAN+rVV10's value. RPBE, without dispersion, has the same sign as r²SCAN+rVV10."}, {"quantity": "energy of the vacancy's healing", "definition": "[the surface without its Ga atom and 3 F] → [the surface without its Ga atom and 3 F, with its other metal atoms free to change sites]", "eV": {"r²SCAN+rVV10": -1.22, "HSE06-D3(BJ)": -1.05, "rev-vdW-DF2": -0.94, "RPBE": -0.64, "ωB97M-V": -1.12}, "agreement": "The 4 methods with dispersion agree on the sign, and span 0.28 eV, or 23% of r²SCAN+rVV10's value. RPBE, without dispersion, has the same sign as r²SCAN+rVV10."}], "notes": ["In the search for the surface with 1 hfac on its Ga atom and 1 F fewer, the learned potential met a form 0.43 eV below its own lowest, in which a ligand was no longer bonded to the reacting atom, and which DFT didn't calculate. That form was passed over, so the state may be metastable.", "The energies of leaving and removal are to the vacancy at the atom's own site. Adding the energy of healing gives them once its neighbours have moved."], "states": {"about": "All of these are r²SCAN+rVV10's, unless a key names another method. An atom's number is its place in the cell, and a bonded neighbour is any atom within about 1.3 times the sum of the covalent radii. A slab's gap and edges are those of the whole thin slab at its k-points, surface states and underside included, so they aren't the material's own. Where a molecule has no bound empty level, its LUMO is a state of its box. The dipole is the whole cell's, and is positive where its positive end is on top. Numbers differ from state to state. Positions are those of the reacting atom, its ligands and their bonded neighbours, or of the atoms around a vacancy, with the vacuum along +z.", "each": [{"state": "the starting surface", "formula": "Ga₄₈O₅₆F₃₂", "bonded_neighbours_Å": {"Ga125": "O102 1.85, O116 1.87, F109 1.93, F131 1.94, F129 1.98"}, "bonds_that_tie_it_to_the_surface_Å": {"Ga125": [1.85, 1.87, 1.93, 1.94, 1.98]}, "bader_charges_e": {"Ga125": 2.11}, "gap_eV": {"r²SCAN+rVV10": 3.34, "HSE06-D3(BJ)": 4.58}, "band_edges_from_the_vacuum_eV": {"r²SCAN+rVV10": {"highest_filled": -8.92, "lowest_empty": -5.59}, "HSE06-D3(BJ)": {"highest_filled": -9.83, "lowest_empty": -5.24}}, "dipole_e_Å": 0.0, "positions_Å": "O102 4.33 -0.01 13.62; F109 5.69 2.14 14.81; O116 2.88 2.11 14.84; Ga125 4.26 0.91 15.23; F129 5.79 0.00 16.08; F131 2.89 0.00 16.27"}, {"state": "the surface with 1 hfac on its Ga atom and 1 F fewer", "formula": "Ga₄₈C₅HO₅₈F₃₇", "other_starts_relaxed_by_dft_lie_higher_by_eV": [0.0, 0.12, 0.15], "bonded_neighbours_Å": {"Ga125": "O116 1.89, O102 1.89, O148 1.94, O136 2.20, F109 1.93, F129 2.09"}, "bonds_that_tie_it_to_the_surface_Å": {"Ga125": [1.89, 1.89, 1.93, 2.09]}, "ligands'_bonds_to_metal_atoms_Å": ["hfac: O136–Ga125 2.20, O136–Ga127 2.00, O148–Ga125 1.94"], "rise_from_its_starting_place_Å": 0.11, "bader_charges_e": {"Ga125": 2.1, "O136": -1.23, "O148": -1.18, "sum over the ligands": -0.62}, "gap_eV": {"r²SCAN+rVV10": 3.28, "HSE06-D3(BJ)": 4.24}, "band_edges_from_the_vacuum_eV": {"r²SCAN+rVV10": {"highest_filled": -8.12, "lowest_empty": -4.84}, "HSE06-D3(BJ)": {"highest_filled": -8.75, "lowest_empty": -4.51}}, "dipole_e_Å": 0.51, "positions_Å": "O102 4.34 0.04 13.73; F109 5.77 2.17 14.73; O116 2.85 2.11 14.85; Ga125 4.32 1.04 15.34; Ga127 1.48 -0.98 15.23; F129 5.93 -0.07 16.09; O136 2.75 -0.03 16.45; C137 2.48 0.18 17.70; C138 1.51 -0.83 18.34; F139 0.43 -0.25 18.83; F140 2.12 -1.49 19.31; F141 1.12 -1.75 17.41; C142 3.01 1.14 18.50; C143 4.03 2.02 18.07; C144 4.51 3.08 19.08; F145 5.14 2.44 20.09; F146 3.47 3.73 19.61; F147 5.35 3.94 18.54; O148 4.65 1.98 17.00; H149 2.66 1.22 19.52"}, {"state": "Hhfac", "formula": "C₅H₂O₂F₆", "bonded_neighbours_Å": {"H1": "O14 1.01"}, "bader_charges_e": {"H1": 0.65, "O14": -1.16}}, {"state": "HF", "formula": "HF", "bonded_neighbours_Å": {"H1": "F2 0.92"}, "bader_charges_e": {"H1": 0.72, "F2": -0.72}}, {"state": "the surface without its Ga atom and 3 F", "formula": "Ga₄₇O₅₆F₂₉", "other_starts_relaxed_by_dft_lie_higher_by_eV": [0.31], "bonded_neighbours_Å": {"Ga125": "F129 1.74, O103 1.90, O102 1.94, O115 1.96, O113 2.07", "O115": "Ga117 1.78, Ga99 1.89, Ga125 1.96", "O102": "Ga81 1.84, Ga98 1.87, Ga125 1.94", "Ga117": "F131 1.72, F110 1.94, O115 1.78, O90 1.88", "F129": "Ga125 1.74", "F127": "Ga124 1.72", "Ga97": "O112 1.91, O101 1.92, O85 1.93, O105 2.07, O73 2.13, F110 1.94", "Ga124": "F127 1.72, F109 1.87, O114 1.83, O101 1.87"}, "gap_eV": {"r²SCAN+rVV10": 3.19, "HSE06-D3(BJ)": 4.46}, "dipole_e_Å": -0.48, "positions_Å": "Ga97 4.27 13.74 13.60; O102 1.35 11.76 13.66; O115 -0.17 13.72 14.86; Ga117 1.11 14.94 15.05; Ga124 4.48 10.82 15.21; Ga125 -0.06 11.77 14.98; F127 4.19 11.77 16.62; F129 -0.16 11.69 16.72"}, {"state": "GaF₂(hfac)", "formula": "GaC₅HO₂F₈", "bonded_neighbours_Å": {"Ga1": "F3 1.73, F2 1.73, O4 1.90, O16 1.90"}, "bader_charges_e": {"Ga1": 2.08, "F2": -0.72, "F3": -0.72, "O4": -1.2, "O16": -1.2}, "homo_lumo_gap_eV": {"r²SCAN+rVV10": 3.55, "HSE06-D3(BJ)": 4.41}, "positions_Å": "Ga1 7.55 7.58 7.73; F2 7.73 7.14 6.08; F3 6.10 7.23 8.61; O4 7.96 9.42 7.93; C5 8.98 9.84 8.56; C6 9.08 11.37 8.57; F7 9.18 11.82 7.31; F8 7.99 11.90 9.12; F9 10.15 11.80 9.25; C10 9.95 9.09 9.21; C11 9.91 7.70 9.24; C12 11.01 6.92 9.97; F13 10.47 6.18 10.94; F14 11.92 7.73 10.52; F15 11.63 6.11 9.12; O16 9.04 6.94 8.72; H17 10.76 9.59 9.71"}, {"state": "GaF₃", "formula": "GaF₃", "bonded_neighbours_Å": {"Ga1": "F4 1.72, F2 1.72, F3 1.72"}, "bader_charges_e": {"Ga1": 2.07, "F4": -0.69}}, {"state": "the surface without its Ga atom and 3 F, with its other metal atoms free to change sites", "formula": "Ga₄₇O₅₆F₂₉", "other_starts_relaxed_by_dft_lie_higher_by_eV": [0.27, 0.5], "bonded_neighbours_Å": {"Ga124": "O112 1.88, O114 1.89, O102 1.91, O103 1.95, F127 1.94", "O114": "Ga116 1.81, Ga124 1.89, Ga99 1.94", "O102": "Ga81 1.82, Ga98 1.89, Ga124 1.91", "Ga116": "F130 1.72, F126 1.92, O114 1.81, O90 1.85", "F127": "Ga125 1.87, Ga124 1.94", "Ga97": "O85 1.89, O111 1.89, O101 1.93, O105 2.02, O73 2.20, F126 1.94", "Ga98": "O86 1.87, O112 1.88, O102 1.89, O107 1.96, O74 1.98", "Ga125": "F128 1.86, F127 1.87, F110 1.90, F109 1.90, O103 2.02, O104 2.03"}, "gap_eV": {"r²SCAN+rVV10": 3.37, "HSE06-D3(BJ)": 4.61}, "dipole_e_Å": -0.31}]}, "run_times": ["r²SCAN+rVV10 relaxation in our DFT code, with the learned potential PET-MAD choosing the steps, 11 runs (132 to 149 atoms): 33 to 250 s each on 16 vCPUs (AMD EPYC).", "r²SCAN+rVV10 single point in our DFT code, with a search for lower electronic states, 11 runs (132 to 149 atoms): 56 to 160 s each on 16 vCPUs (AMD EPYC).", "search for low forms with the learned potential PET-MAD and D3(BJ), 3 runs (132 to 149 atoms): 1,582 to 3,575 s each on 16 vCPUs (AMD EPYC, Intel Xeon).", "search for low forms with the learned potential PET-MAD and D3(BJ), 3 runs (132 to 136 atoms): 1,759 to 1,982 s each on 32 vCPUs (AMD EPYC, Intel Xeon).", "rev-vdW-DF2 single point in our DFT code, with a search for lower electronic states, 4 runs (132 to 149 atoms): 44 to 73 s each on 16 vCPUs (AMD EPYC).", "RPBE single point in our DFT code, with a search for lower electronic states, 4 runs (132 to 149 atoms): 32 to 86 s each on 16 vCPUs (AMD EPYC).", "HSE06-D3(BJ) single point in our DFT code, with a search for lower electronic states, 3 runs (132 to 136 atoms): 14 to 20 s each on one H200.", "ωB97M-V single point in our DFT code, with a search for lower electronic states, 3 runs (132 to 136 atoms): 28 to 46 s each on one H200.", "HSE06-D3(BJ) single point in our DFT code, with a search for lower electronic states (149 atoms): 495 s on 16 vCPUs (AMD EPYC).", "ωB97M-V single point in our DFT code, with a search for lower electronic states (149 atoms): 1,481 s on 16 vCPUs (AMD EPYC).", "search for a molecule's low forms with the learned potential OrbMol-v2, 4 runs (2 to 17 atoms): 16 to 84 s each on 8 vCPUs (AMD EPYC).", "r²SCAN+rVV10 relaxation of a molecule in our DFT code, with the learned potential OrbMol-v2 choosing the steps, 4 runs (2 to 17 atoms): 12 to 53 s each on 16 vCPUs (AMD EPYC).", "r²SCAN+rVV10 single point of a molecule in our DFT code, with a search for lower electronic states, 2 runs (15 to 17 atoms): 29 to 43 s each on 16 vCPUs (AMD EPYC).", "rev-vdW-DF2 single point of a molecule in our DFT code, with a search for lower electronic states, 2 runs (15 to 17 atoms): 20 to 36 s each on 16 vCPUs (AMD EPYC).", "RPBE single point of a molecule in our DFT code, with a search for lower electronic states, 2 runs (15 to 17 atoms): 13 to 22 s each on 16 vCPUs (AMD EPYC).", "HSE06-D3(BJ) single point of a molecule in our DFT code, with a search for lower electronic states, 2 runs (15 to 17 atoms): 11 to 19 s each on one H200.", "ωB97M-V single point of a molecule in our DFT code, with a search for lower electronic states, 2 runs (15 to 17 atoms): 22 to 24 s each on one H200.", "r²SCAN+rVV10 single point of a molecule in our DFT code, with a search for lower electronic states, 2 runs (2 to 4 atoms): 29 to 32 s each on 8 vCPUs (AMD EPYC).", "rev-vdW-DF2 single point of a molecule in our DFT code, with a search for lower electronic states, 2 runs (2 to 4 atoms): 18 to 20 s each on 8 vCPUs (AMD EPYC).", "RPBE single point of a molecule in our DFT code, with a search for lower electronic states, 2 runs (2 to 4 atoms): 9 to 10 s each on 8 vCPUs (AMD EPYC).", "HSE06-D3(BJ) single point of a molecule in our DFT code, with a search for lower electronic states, 2 runs (2 to 4 atoms): 19 to 23 s each on 8 vCPUs (AMD EPYC).", "ωB97M-V single point of a molecule in our DFT code, with a search for lower electronic states, 2 runs (2 to 4 atoms): 61 to 66 s each on 8 vCPUs (AMD EPYC)."]}